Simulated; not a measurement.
{"guest": "Zn", "face": "IrAl(110)", "about": "Zn in place of Ir, from the face inwards. That bears on whether it gathers at the face of a growing film of IrAl, or is buried in it. The face was cut from the crystal with a = 3.01 Å, with Al and Ir outermost.", "method": "Plane-wave PAW DFT in VASP 6.6.1, with its usual datasets at 450 eV. rev-vdW-DF2 made the structures, from the proposals of the learned potential PET-MAD. RPBE, BEEF-vdW and r²SCAN+rVV10 are single points on those, with all lengths scaled to each one's own lattice. The face is an ideal one, in a small cell with no other defect, and energies are electronic unless they say otherwise. The slab is Al24Ir24, 10.8 Å thick with its lowest 16 atoms held, in a cell of 0.51 nm² by 24.1 Å. Its k-mesh is 3×3 for structures and 5×5 for energies, which are extrapolated from a Gaussian smearing of 0.2 eV, and have a dipole correction. The slab's runs have no spin, and each state was tested for a magnet from one start in rev-vdW-DF2. Against rev-vdW-DF2's, lengths are +0.8% in RPBE, +0.5% in BEEF-vdW, -0.5% in r²SCAN+rVV10. The guest is counted from solid Zn, and the atom that it replaces from solid Ir, which needn't be in equilibrium with this compound.", "search": "One Ir atom was replaced in each of 3 of its planes. At each site, PET-MAD relaxed 32 starts up to 1.5 Å off the site, and DFT the lowest one or two that stayed within 2.4 Å of it and left the other atoms on theirs. Any structure in which whole planes of the film had slid was set aside, even if lower, since these values are for the unfaulted film. The guest may be lower between the atoms, on top of the face, or where a neighbour has filled the site, none of which is sought here, and nor is any barrier.", "known_errors": ["Our check against measurements, mostly quoted ones, had only lone atoms in pure metals, with no halogen and only two on a lattice site. It added the interstitials' zero-point energies. For the deepest H's energy against the enthalpy of solution in the bulk, in 14 cases (H), rev-vdW-DF2 was off by a mean 0.11 eV (24% of their mean size), and by 21% in the changes between them, which met our mark. The first figure is 42% in RPBE, 52% in BEEF-vdW and 23% in r²SCAN+rVV10. For the face's state against the deepest, beside the enthalpy of segregation, in 15 cases (C, S, Si and H), rev-vdW-DF2 was off by a mean 0.29 eV (23% of their mean size), and by 56% in the changes between them, which missed our mark. The first figure is 25% in RPBE, 25% in BEEF-vdW and 30% in r²SCAN+rVV10. Those on a lattice site were off by 0.70 eV (50%) and 0.75 eV (79%), against measurements that we had marked beforehand as weak.", "In random samples, the differences between a case's states and tops moved by a mean 0.01 eV (1% of their mean size) and at most 0.10 eV, in 174 cases, with two more k-points each way in rev-vdW-DF2. Lone atoms' formation energies then moved by a mean 0.01 eV (1% of their mean size) and at most 0.14 eV, in 171 cases. The Bader charges' grid wasn't tested.", "Our DFT code, a second code with its own datasets, differed on the energies between states and tops by a mean 0.02 eV (1% of their mean size) and at most 0.14 eV, in 122 cases, and in r²SCAN+rVV10 by a mean 0.02 eV (1% of their mean size) and at most 0.15 eV, in 122 cases. It didn't repeat the formation energies.", "On lattice sites, a larger slab moved those differences in rev-vdW-DF2 by a mean 0.11 eV (13% of their mean size) and at most 0.53 eV, in 18 cases, and the formation energies by a mean 0.09 eV (5% of their mean size) and at most 0.59 eV, in 20 cases.", "Between the atoms, a larger slab moved those differences in rev-vdW-DF2 by a mean 0.08 eV (4% of their mean size) and at most 0.37 eV, in 9 cases, and the formation energies by a mean 0.05 eV (4% of their mean size) and at most 0.20 eV, in 9 cases.", "With three times the starts, on the same potential, 1 of 119 states and 1 of 15 tops were new or over 0.05 eV lower."], "sites": [{"site_under_the_outermost_atoms_Å": 0.3, "the_guest_lies": "in the site", "formation_energy_eV": {"rev-vdW-DF2": 0.54, "RPBE": 0.61, "BEEF-vdW": 0.65, "r²SCAN+rVV10": 0.69, "range": "0.15 eV, 24% of their mean size", "signs": "agree"}, "energy_over_that_at_4.4_Å_eV": {"rev-vdW-DF2": -1.44, "RPBE": -1.36, "BEEF-vdW": -1.42, "r²SCAN+rVV10": -1.44, "range": "0.08 eV, 6% of their mean size", "signs": "agree"}, "in_rev-vdW-DF2": {"move_off_the_site_Å": 0.34, "height_over_the_clean_face's_outermost_atoms_Å": 0.08, "nearest_neighbours_Å": {"Al": [2.77, 2.77, 2.77, 2.77, 2.79, 2.79], "Ir": [2.78, 2.78, 3.17, 3.17]}, "bader_charge_e": 0.0, "largest_move_of_a_film_atom_Å": 0.25, "it_and_its_neighbours_Å": "Zn 0.00 0.00 0.08; Al -0.02 -2.77 -0.01; Al -2.61 -0.94 -0.01; Al 2.61 0.94 -0.01; Al 0.02 2.77 -0.01; Ir -2.25 1.59 -0.22; Ir 2.25 -1.59 -0.22; Al -1.21 0.85 -2.29; Al 1.20 -0.85 -2.29; Ir 1.21 1.72 -2.29; Ir -1.21 -1.72 -2.29"}}, {"site_under_the_outermost_atoms_Å": 2.3, "the_guest_lies": "in the site", "formation_energy_eV": {"rev-vdW-DF2": 1.39, "RPBE": 1.41, "BEEF-vdW": 1.5, "r²SCAN+rVV10": 1.53, "range": "0.14 eV, 10% of their mean size", "signs": "agree"}, "energy_over_that_at_4.4_Å_eV": {"rev-vdW-DF2": -0.59, "RPBE": -0.55, "BEEF-vdW": -0.57, "r²SCAN+rVV10": -0.6, "range": "0.05 eV, 9% of their mean size", "signs": "agree"}, "in_rev-vdW-DF2": {"move_off_the_site_Å": 0.26, "height_over_the_clean_face's_outermost_atoms_Å": -2.08, "nearest_neighbours_Å": {"Al": [2.65, 2.65, 2.65, 2.65, 2.74, 2.74, 2.76, 2.76], "Ir": [2.77, 2.77, 2.96, 2.96, 3.14, 3.14]}, "bader_charge_e": -0.04, "largest_move_of_a_film_atom_Å": 0.21, "it_and_its_neighbours_Å": "Zn 0.00 0.00 -2.08; Al 2.49 0.89 -2.25; Al 0.01 2.65 -2.25; Al -0.01 -2.65 -2.25; Al -2.49 -0.89 -2.25; Al 1.21 -0.86 -4.39; Al -1.21 0.86 -4.39; Al 1.27 -0.90 0.20; Al -1.27 0.90 0.20; Ir 1.20 1.70 -0.26; Ir -1.20 -1.70 -0.26; Ir 2.41 -1.70 -2.34; Ir -2.41 1.70 -2.34; Ir -1.22 -1.72 -4.40; Ir 1.22 1.72 -4.40"}}, {"site_under_the_outermost_atoms_Å": 4.4, "the_guest_lies": "in the site", "formation_energy_eV": {"rev-vdW-DF2": 1.98, "RPBE": 1.97, "BEEF-vdW": 2.06, "r²SCAN+rVV10": 2.13, "range": "0.16 eV, 8% of their mean size", "signs": "agree"}, "in_rev-vdW-DF2": {"move_off_the_site_Å": 0.09, "height_over_the_clean_face's_outermost_atoms_Å": -4.34, "nearest_neighbours_Å": {"Al": [2.63, 2.64, 2.64, 2.64, 2.65, 2.65, 2.68, 2.68], "Ir": [2.9, 2.9, 2.96, 2.96, 3.03, 3.03]}, "bader_charge_e": -0.18, "largest_move_of_a_film_atom_Å": 0.07, "it_and_its_neighbours_Å": "Zn 0.00 0.00 -4.34; Al 2.48 0.89 -4.39; Al 0.01 2.64 -4.39; Al -0.01 -2.64 -4.39; Al -2.48 -0.89 -4.39; Al 1.26 -0.89 -2.19; Al -1.26 0.89 -2.19; Al 1.23 -0.87 -6.56; Al -1.23 0.87 -6.55; Ir -1.22 -1.72 -2.35; Ir 1.22 1.72 -2.35; Ir 2.42 -1.71 -4.42; Ir -2.42 1.71 -4.42; Ir 1.22 1.72 -6.51; Ir -1.22 -1.73 -6.51"}}], "run_times": ["rev-vdW-DF2 single points on a crystal at several volumes in VASP, 3 runs (1 to 2 atoms): 359 to 471 s each on 16 vCPUs (AMD EPYC).", "RPBE single points on a crystal at several volumes in VASP, 3 runs (1 to 2 atoms): 24 to 47 s each on 16 vCPUs (AMD EPYC).", "BEEF-vdW single points on a crystal at several volumes in VASP, 3 runs (1 to 2 atoms): 226 to 438 s each on 16 vCPUs (AMD EPYC, Intel Xeon).", "r²SCAN+rVV10 single points on a crystal at several volumes in VASP, 3 runs (1 to 2 atoms): 80 to 166 s each on 16 vCPUs (AMD EPYC).", "a search with the learned potential PET-MAD, 4 runs (48 atoms): 29 to 47 s each on 16 vCPUs (AMD EPYC, Intel Xeon).", "rev-vdW-DF2 relaxation of a slab in VASP, with the learned potential PET-MAD choosing the steps, 5 runs (48 atoms): 333 to 588 s each on 16 vCPUs (AMD EPYC).", "rev-vdW-DF2 single point on a slab in VASP, with Bader's charges by critic2, 4 runs (48 atoms): 254 to 446 s each on 16 vCPUs (AMD EPYC).", "RPBE, BEEF-vdW and r²SCAN+rVV10 single points on a slab in VASP, 4 runs (48 atoms): 1,044 to 3,259 s each on 16 vCPUs (AMD EPYC, Intel Xeon).", "rev-vdW-DF2 test for spin in VASP, 4 runs (48 atoms): 436 to 706 s each on 16 vCPUs (AMD EPYC, Intel Xeon)."]}